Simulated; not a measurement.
{"formula": "CoPS", "space_group": "Pbca", "property": "refractive index and optical absorption", "method": {"name": "r²SCAN by independent particles, moved to HSE06's gap, without excitons, local fields, phonons or spin–orbit coupling", "program": "dft", "known_error": "In our tests on 54 crystals with direct gaps over 1.2 eV, it missed the refractive index measured below the gap by 3% on average, while Abbe numbers were about a quarter too high, and absorption near the edge was often only half the measured."}, "notes": ["The onsets share the error of HSE06's gap. In our tests on eight compounds of Cr, Fe, Co or Ni without moments, HSE06's gap was always wider than the measured one, by 0.5 to 2.3 eV, about as much as it lay above plain r²SCAN's.", "Coordinates of k are in the reciprocal axes of the conventional cell.", "The remaining notes are on the crystal's structure and ground state.", "The gap in r²SCAN is typically 20 to 30% too narrow, by our tests."], "caution": "Some of these results are doubtful; see the notes after them.", "structure": {"cell": {"a": 5.404, "b": 5.462, "c": 10.826}, "sites": [["Co", "8c", 0.0051, 0.1845, 0.1256], ["P", "8c", 0.1204, 0.6862, 0.5684], ["S", "8c", 0.1156, 0.0767, 0.3233]], "relaxed_in": "r²SCAN", "starting_structure": "a guess, made by putting other elements into another crystal's structure, and relaxing or resizing it with learned potentials"}, "values": {"refractive_index_at_long_wavelengths": 3.77, "electronic_permittivity": 14.2, "refractive_index_at_589_nm": 4.53, "refractive_index_at_589_nm_by_polarisation": {"along a": 4.43, "along b": 4.52, "along c": 4.63}, "birefringence_at_long_wavelengths": 0.048, "birefringence_at_589_nm": 0.194, "abbe_number": null, "onset_of_direct_absorption_at_1_per_μm_eV": 2.18, "onset_above_band_gap_eV": 0.3, "onset_of_direct_absorption_at_10_per_μm_eV": 2.46, "direct_absorption_at_589_nm_per_μm": 0, "efficiency_of_an_ideal_solar_cell_0.5_μm_thick_by_direct_absorption_percent": 15.5}, "ground_state": {"method": "r²SCAN", "program": "dft", "energy_above_hull_meV_per_atom": 0, "magnetic_order": "none"}, "notes_on_the_results": {"notes": ["Every transition is moved up by 0.73 eV, which makes the least direct gap 2.15 eV, as in HSE06. The band gap in HSE06 is 1.89 eV, and without phonons nothing is absorbed between the two.", "The transition across r²SCAN's least direct gap, at a point near k = (0, 0.34, 0.11), is weak: its Kane energy 2|p|²/m is 0.31 eV, as a mean over polarisations (0.00 along a, 0.04 along b and 0.90 along c). The first transition at that point whose mean Kane energy is 1 eV or more lies 1.04 eV higher.", "Some polarisation reaches 1 per μm at 2.15 eV, and at 2.33 eV all of them do, a spread of 0.19 eV. By axis, it is first reached at 2.33 eV along a, 2.29 eV along b and 2.15 eV along c.", "Up to 9 eV, the mean ε₂, smoothed, has a peak of 22 at 3.6 eV.", "The mean index rises by 1.0259 from 656 to 486 nm, for an Abbe number of 3.4, which doesn't count, since the crystal absorbs at or near those wavelengths.", "Sunlight (AM1.5G) offers 17.3 mA/cm² above the band gap of 1.89 eV, of which a film 500 nm thick on a mirror, with no reflection at its front, absorbs 10.7 by direct transitions. With only the radiative loss of a perfect absorber with that gap, a film's efficiency would be 15.5%.", "If this gap lies between the filled and the empty d levels of Co, HSE06 may overstate it, since in pyrite it sets such levels over 1 eV farther apart than GW does (Zhang and Jiang, 2021, Front. Chem. 9, 747972). The onsets would then be too high, and the index too low."]}, "run_times": {"this_property": ["HSE06 single point with band energies (24 atoms, 75 k-points, bands at 12 k-points): 1.7 min on 16 vCPUs (AMD EPYC).", "r²SCAN single point with independent-particle optics, 2 runs (24 atoms, 48 k-points): 34 s (1 k-point for the optics, 71 empty bands) and 13 min (110 empty bands) on 4 vCPUs (AMD EPYC).", "Together these used 82 vCPU-minutes."]}}